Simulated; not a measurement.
{"material": "Al2Sc", "structure_type": "C15", "space_group": "Fd-3m (227)", "method": "Plane-wave PAW DFT, on a perfect, fully ordered crystal. r²SCAN, PBEsol and RPBE each relaxed it at 0 K within its space group, and searched its primitive cell for a lower electronic or magnetic state. Each keeps its own lattice. The main method is r²SCAN, whose lattice and moments any further method takes, with no such search. Spin–orbit coupling is left out unless it's named. Each film or square line is a flawless single crystal at 295 K, with the bulk's bands, and with walls that are assumed to scatter every electron diffusely. Grain boundaries, liners, surface states and confinement are left out, so the narrowest widths only show that model's limit. It's solved in the relaxation-time approximation, in which each state takes the transport time of the nearest patch of the Fermi surface in the bulk's full Boltzmann solution for scattering by phonons. A mean is over 192 evenly spread orientations, as for long grains in series.", "lab_check": "This model passed its lab check on elemental metals' films. With diffuse faces the main method differed from 16 measured rises in resistivity of thin single-crystal films, of 6 elemental metals and nearly all from one laboratory, by 39% on average (12 too low), where our limit for passing is 50%, and gave about half of the one magnet's. It differed from 12 less certain values by a factor of 1.5 on average. An earlier study of this model missed a stricter limit on more films. Lines are unchecked. No compound has a firm check.", "conventional_cell_by_method": {"r²SCAN": {"a_A": 7.557}, "PBEsol": {"a_A": 7.526}, "RPBE": {"a_A": 7.648}}, "primitive_cell_in_r²SCAN": {"vectors_A": [[0.0, 3.7785, 3.7785], [3.7785, 0.0, 3.7785], [3.7785, 3.7785, 0.0]], "fractional_sites": [["Sc", 0.0, 0.0, 0.0], ["Sc", 0.25, 0.25, 0.25], ["Al", 0.625, 0.625, 0.625], ["Al", 0.125, 0.625, 0.625], ["Al", 0.625, 0.125, 0.625], ["Al", 0.625, 0.625, 0.125]]}, "largest_difference_from_a_fuller_solution_on_the_Cartesian_axes_at_5_to_20_nm_percent": {"r²SCAN": 0.4, "PBEsol": 0.4, "RPBE": 0.4}, "widths_nm": [2, 3, 4, 5, 7, 10, 15, 20, 30, 50], "mean_resistivity_uohm_cm": {"r²SCAN": {"bulk": 15.9, "film": [46.6, 37.4, 32.5, 29.4, 25.6, 22.7, 20.4, 19.2, 18.0, 17.1], "line": [84.2, 61.8, 50.4, 43.5, 35.6, 29.5, 24.8, 22.4, 20.1, 18.3]}, "PBEsol": {"bulk": 18.4, "film": [49.9, 40.4, 35.3, 32.1, 28.3, 25.3, 22.9, 21.7, 20.5, 19.6], "line": [87.2, 64.6, 53.1, 46.2, 38.1, 32.0, 27.3, 24.9, 22.6, 20.9]}, "RPBE": {"bulk": 19.0, "film": [51.1, 41.3, 36.1, 32.9, 29.0, 25.9, 23.5, 22.3, 21.1, 20.2], "line": [89.1, 66.0, 54.3, 47.2, 39.0, 32.8, 28.0, 25.6, 23.2, 21.5]}}, "least_and_most_of_the_orientations_tried_in_r²SCAN_uohm_cm": {"film": {"5 nm": [27.3, 30.3], "10 nm": [22.0, 23.1], "20 nm": [18.9, 19.3]}, "line": {"5 nm": [41.0, 45.2], "10 nm": [28.7, 30.2], "20 nm": [22.1, 22.7]}}, "by_top_face_in_r²SCAN_uohm_cm": {"(001), with the current along [110]": {"film": {"5 nm": 27.3, "10 nm": 22.0, "20 nm": 18.9}, "line": {"5 nm": 41.9, "10 nm": 28.9, "20 nm": 22.2}}, "(001), with the current at right angles to [110]": {"film": {"5 nm": 27.3, "10 nm": 22.0, "20 nm": 18.9}, "line": {"5 nm": 41.9, "10 nm": 28.9, "20 nm": 22.2}}, "(110), with the current along [1-10]": {"film": {"5 nm": 30.3, "10 nm": 23.1, "20 nm": 19.3}, "line": {"5 nm": 41.9, "10 nm": 28.9, "20 nm": 22.2}}, "(110), with the current at right angles to [1-10]": {"film": {"5 nm": 29.1, "10 nm": 22.7, "20 nm": 19.2}, "line": {"5 nm": 41.0, "10 nm": 28.7, "20 nm": 22.2}}, "(111), with the current along [10-1]": {"film": {"5 nm": 28.9, "10 nm": 22.5, "20 nm": 19.1}, "line": {"5 nm": 42.1, "10 nm": 29.0, "20 nm": 22.2}}, "(111), with the current at right angles to [10-1]": {"film": {"5 nm": 28.9, "10 nm": 22.5, "20 nm": 19.1}, "line": {"5 nm": 44.0, "10 nm": 29.7, "20 nm": 22.5}}}, "mean_resistivity_of_a_10_nm_line": {"range_across_methods_as_percent_of_their_mean": 11.0, "over_copper's_in_the_same_functional": {"r²SCAN": 3.63, "PBEsol": 3.99, "RPBE": 3.78}}, "mean_resistivity_of_a_5_nm_line": {"range_across_methods_as_percent_of_their_mean": 8.1, "over_copper's_in_the_same_functional": {"r²SCAN": 3.0, "PBEsol": 3.22, "RPBE": 3.06}}, "run_times": ["r²SCAN relaxation of the crystal, with a search for lower electronic states, in the DFT code (6 atoms): 40 s on 16 vCPUs (AMD EPYC).", "PBEsol relaxation of the crystal, with a search for lower electronic states, in the DFT code (6 atoms): 20 s on 32 vCPUs (AMD EPYC).", "RPBE relaxation of the crystal, with a search for lower electronic states, in the DFT code (6 atoms): 21 s on 32 vCPUs (AMD EPYC).", "r²SCAN phonons and phonon-limited resistivity, in the DFT code (6 atoms): 338 s on 32 vCPUs (AMD EPYC).", "PBEsol phonons and phonon-limited resistivity, in the DFT code (6 atoms): 238 s on 32 vCPUs (AMD EPYC).", "RPBE phonons and phonon-limited resistivity, in the DFT code (6 atoms): 129 s on 32 vCPUs (AMD EPYC)."]}